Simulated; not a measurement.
{"formula": "CsSnAs", "space_group": "C2/m", "property": "relaxed structure and formation energy", "method": {"name": "r²SCAN+rVV10", "program": "dft"}, "notes": ["DFT took every step of the relaxation. No distortion of lower symmetry was looked for, except any that an order of spins or orbitals brings, so the crystal may be unstable against one.", "The values with spin–orbit coupling rest on a further run, with no atom moved. All the others leave it out.", "The hull is built from a list of measured and predicted phases of these elements, in the same method. Most of those were relaxed by a learned potential and then loosely by DFT, which in a few left the potential's cell as it was.", "The formation energy is relative to bcc Cs, grey Sn and grey As."], "caution": "Some of these results are doubtful; see the notes after them.", "values": {"formation_energy_eV_per_atom": -0.48, "energy_above_hull_meV_per_atom": 32, "cohesive_energy_eV_per_atom": 2.91, "band_gap_eV": 0.13, "gap_is_direct": true, "least_direct_gap_eV": 0.13, "density_g_per_cm3": 5.33, "volume_Å3_per_atom": 33.88, "magnetic_order": "none", "formation_energy_with_spin_orbit_eV_per_atom": -0.479, "band_gap_with_spin_orbit_eV": 0.12, "least_direct_gap_with_spin_orbit_eV": 0.12, "dimensions_of_bonding": 3, "is_polar": false, "nearest_neighbours_Å": {"Sn–As": 2.68, "Cs–As": 3.7}, "neighbours": {"Cs": "5 As (2 at 3.70, 2 at 3.75 and 1 at 3.77 Å), 2 Sn at 3.72 Å and 1 Cs at 3.78 Å", "Sn": "3 As (2 at 2.68 and 1 at 3.17 Å, the nearest two 100° apart) and 1 Sn at 3.14 Å [SnAs₃, with angles of 98 and 100°]", "As": "3 Sn (2 at 2.68 and 1 at 3.17 Å, the nearest two 100° apart) and 5 Cs (2 at 3.70, 2 at 3.75 and 1 at 3.77 Å)"}, "lowest_mixture_of_other_formulas": [{"formula": "Cs2SnAs2", "space_group": "Ibam", "share_of_atoms": 0.737, "formation_energy_eV_per_atom": -0.598, "structure_is_from": "the Materials Project"}, {"formula": "Cs4Sn23", "space_group": "Pm-3n", "share_of_atoms": 0.173, "formation_energy_eV_per_atom": -0.206, "structure_is_from": "the Materials Project"}, {"formula": "CsSn3As3", "space_group": "Pnma", "share_of_atoms": 0.09, "formation_energy_eV_per_atom": -0.349, "structure_is_by_analogy": true}], "energy_above_that_mixture_meV_per_atom": 28, "lower_form_from_a_second_start": {"space_group": "C2/m", "cell": {"a": 14.654, "b": 4.124, "c": 8.267, "beta": 120.93}, "sites": [["Cs", "4i", 0.0539, 0, 0.3144], ["Sn", "4i", 0.3158, 0, 0.9132], ["As", "4i", 0.3232, 0, 0.2579]]}}, "structure": {"cell": {"a": 12.729, "b": 4.106, "c": 9.792, "beta": 127.4}, "sites": [["Cs", "4i", 0.0739, 0, 0.381], ["Sn", "4i", 0.3691, 0, 0.9831], ["As", "4i", 0.2784, 0, 0.2209]], "relaxed_in": "r²SCAN+rVV10", "before_relaxation": {"source": "a calculated one from the Alexandria database", "space_group": "C2/m", "cell": {"a": 13.147, "b": 4.189, "c": 9.748, "beta": 125.87}, "sites": [["Cs", "4i", 0.069, 0, 0.3697], ["Sn", "4i", 0.3596, 0, 0.9777], ["As", "4i", 0.2844, 0, 0.2267]]}}, "notes_on_the_results": {"notes": ["With a gap as narrow as this crystal's, r²SCAN+rVV10 can put the wrong valley lowest, as it does in Ge.", "Through its 3 As, Sn shares edges with 2 Sn, and corners with 2 Sn (Sn–As–Sn 100°). That count leaves out Cs.", "Started from a learned potential's guess instead, DFT relaxes the crystal into another form, with space group C2/m and 35.72 Å³ per atom, which is 35 meV per atom lower.", "Neighbours in that form: Cs has 5 As (2 at 3.67, 2 at 3.78 and 1 at 4.21 Å), 4 Sn (2 at 3.89 and 2 at 3.94 Å) and 3 Cs (1 at 4.11 and 2 at 4.12 Å). Sn has 3 As (2 at 2.73 and 1 at 2.80 Å) [SnAs₃ trigonal pyramid]. As has 3 Sn (2 at 2.73 and 1 at 2.80 Å) and 5 Cs (2 at 3.67, 2 at 3.78 and 1 at 4.21 Å). The shortest Sn–Sn distance is 3.59 Å.", "The other values and the later notes are of the crystal, and not of that form.", "The crystal lies 32 meV per atom above another structure of this formula, one built by analogy with a form of CsBaAs, in space group Pnma. That structure has a formation energy of −0.512 eV per atom and 35.7 Å³ per atom, and is listed with 12 atoms in its primitive cell. On its own mesh of k-points, that structure's gap is 0.4 eV in r²SCAN+rVV10 (a full calculation, which looks between those k-points, may find it up to 1 eV narrower, or closed).", "No moments survive from a start with parallel spins.", "The band gap is direct, at the zone-boundary point k = (1, 0, 0). Here k is in the reciprocal axes of the conventional cell.", "Spin–orbit coupling changes the gap by at most a third, and on average narrows the direct gaps by under a third of the least one, so the bands are taken not to be inverted by it.", "In r²SCAN+rVV10, a gap as narrow as this crystal's is often half the real one, or less."], "on_the_method": {"known_error": "On compounds with a large volume per atom in our tests, it missed measured formation enthalpies by 0.06 eV per atom and volumes by 1.7% on average. Its competing phases and elements may have used any of our builds. Put on one zero, their energies agreed within 0.13 meV per atom in nine of ten, but about one magnetic run in fifty ended in another state."}}, "run_times": {"relaxation_and_ground_state": ["The learned potential PET-MAD, first guess at the structure, which DFT may not use (6 atoms): 10 s on 4 vCPUs (AMD EPYC).", "r²SCAN+rVV10 single point, 6 runs (6 atoms): from 6 s (60 k-points, light settings) to 14 s (48 k-points, spin-polarised) on 4 vCPUs, summing to 63 s.", "r²SCAN+rVV10 relaxation, 4 runs (6 atoms): from 8 s (96 k-points, 2 steps) to 10 s (96 k-points, 9 steps) on 16 vCPUs (AMD EPYC), summing to 36 s.", "r²SCAN+rVV10 relaxation (6 atoms, 48 k-points, 7 steps): 18 s on 4 vCPUs (Intel Xeon).", "r²SCAN+rVV10 single point with band energies (6 atoms, 120 k-points, bands at 182 k-points): 11 s on 16 vCPUs (Intel Xeon).", "r²SCAN+rVV10 single point with band energies, 2 runs (6 atoms, 120 k-points, bands at 5 k-points): 9 to 12 s each on 4 vCPUs.", "r²SCAN+rVV10+SOC single point with band energies, 2 runs (6 atoms, 60 k-points): 7 s (bands at 11 k-points) and 34 s (with a search for the band edges over many further k-points) on 16 vCPUs.", "Together these used 31 vCPU-minutes."]}}